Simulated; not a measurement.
{"formula": "Pt7Cu3", "space_group": "C2/m", "property": "electric field gradients and quadrupole couplings", "method": {"name": "r²SCAN", "program": "dft", "known_error": "These runs use's own PAW data, which differ from the ground state's."}, "notes": ["The gradients are for atoms at rest. Vzz is the tensor's principal value of largest size. A coupling is the size of eQVzz/h, for the isotope's tabulated quadrupole moment Q (Stone, IAEA, INDC(NDS)-0833, 2021). A site's number counts its element's sites in the structure's order.", "Spin–orbit coupling is left out, which can move the gradients at and beside Pt. In our tests it moved some heavy elements' by next to nothing, and Bi's in Bi₂Se₃ by over half."], "caution": "Some of these results are doubtful; see the notes after them.", "structure": {"cell": {"a": 13.896, "b": 3.849, "c": 5.448, "beta": 101.78}, "sites": [["Pt", "2a", 0, 0, 0], ["Pt", "4i", 0.2005, 0, 0.6031], ["Pt", "4i", 0.3972, 0, 0.1997], ["Pt", "4i", 0.4008, 0, 0.7011], ["Cu", "2c", 0, 0, 0.5], ["Cu", "4i", 0.2014, 0, 0.0972]], "relaxed_in": "r²SCAN", "starting_structure": "a calculated one from the Alexandria database"}, "values": {"sites": {"Pt1": {"Vzz_1e21_V_per_m2": -3.3, "asymmetry": 1.0}, "Pt2": {"Vzz_1e21_V_per_m2": 1.43, "asymmetry": 0.94, "Vzz_axis": "at 36° to its shortest bond (to Cu)"}, "Pt3": {"Vzz_1e21_V_per_m2": -2.16, "asymmetry": 0.7, "Vzz_axis": "at 17° to its shortest bond (to Cu)"}, "Pt4": {"Vzz_1e21_V_per_m2": 2.7, "asymmetry": 0.82, "Vzz_axis": "along b"}, "Cu1": {"Vzz_1e21_V_per_m2": -0.45, "asymmetry": 0.85, "isotope": "63Cu", "quadrupole_coupling_size_MHz": 2.38, "highest_NQR_line_MHz": 1.33}, "Cu2": {"Vzz_1e21_V_per_m2": -0.58, "asymmetry": 0.49, "isotope": "63Cu", "quadrupole_coupling_size_MHz": 3.09, "highest_NQR_line_MHz": 1.61}}}, "ground_state": {"method": "r²SCAN", "program": "dft", "energy_above_hull_meV_per_atom": 19, "magnetic_order": "none"}, "notes_on_the_results": {"notes": ["At Pt2, a coarser mesh of k-points changes the gradient by 7%.", "By Löwdin's projections in the DFT code, Pt1's d orbitals hold 8.99 electrons, and dxy + dx²−y² − (dxz + dyz)/2 − dz² is +0.12, with z along the axis of Vzz; Pt3's d orbitals hold 9.04 electrons, and dxy + dx²−y² − (dxz + dyz)/2 − dz² is +0.02, with z along the axis of Vzz; Pt4's d orbitals hold 8.98 electrons, and dxy + dx²−y² − (dxz + dyz)/2 − dz² is −0.04, with z along the axis of Vzz. These counts move charge from anions to cations, so they compare only between sites with like neighbours, and to about 0.03 electron. A positive imbalance makes Vzz more positive, but uneven p orbitals, which aren't counted, often outweigh it.", "The gradient at Pt1, Pt2, Pt3 and Pt4 is what is left of large parts that cancel.", "At Cu1 and Cu2, a coarser mesh of k-points may change the gradient by up to a quarter, or by 0.04 × 10²¹ V/m² where it is small.", "We haven't compared a gradient at Pt1, Pt2, Pt3 and Pt4 with measurement, so the known error doesn't cover it.", "Where the asymmetry is near 1, Vzz's sign and axis say little."]}, "run_times": {"this_property": ["r²SCAN single point with electric field gradients (10 atoms, 3,240 k-points): 71 s on 16 vCPUs (Intel Xeon).", "r²SCAN single point with electric field gradients on a coarser k-mesh as a check (10 atoms, 1,440 k-points): 27 s on 16 vCPUs (Intel Xeon).", "r²SCAN single point (10 atoms, 675 k-points): 25 s on 16 vCPUs (AMD EPYC).", "Together these used 33 vCPU-minutes."]}}